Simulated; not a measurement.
{"formula": "TlAcSn2Cl8", "space_group": "P-1", "property": "electric field gradients and quadrupole couplings", "method": {"name": "r²SCAN+rVV10", "program": "dft", "known_error": "In our tests on 74 crystals, 83 quadrupole couplings of various elements lay typically 10% from the measured ones, and within 25% four times in five, though small ones can be far off."}, "notes": ["The gradients are for atoms at rest. Vzz is the tensor's principal value of largest size. A coupling is the size of eQVzz/h, for the isotope's tabulated quadrupole moment Q (Stone, IAEA, INDC(NDS)-0833, 2021). A site's number counts its element's sites in the structure's order.", "Spin–orbit coupling is left out, which can move the gradients at and beside Tl and Sn. In our tests it moved some heavy elements' by next to nothing, and Bi's in Bi₂Se₃ by over half.", "We haven't compared a gradient at Tl and Ac with measurement, so the known error doesn't cover it.", "The remaining notes are on the crystal's structure and ground state.", "Without spin–orbit coupling, the gap in r²SCAN+rVV10 of a halide of Tl or Pb is typically about 10% too narrow.", "With spin–orbit coupling a gap in r²SCAN+rVV10 is usually too narrow, so it needn't be nearer the real one than the gap without."], "caution": "Some of these results are doubtful; see the notes after them.", "values": {"sites": {"Tl": {"Vzz_1e21_V_per_m2": -8.99, "asymmetry": 0.33}, "Ac": {"Vzz_1e21_V_per_m2": -26.6, "asymmetry": 0.81}, "Sn": {"Vzz_1e21_V_per_m2": -16.1, "asymmetry": 0.07}, "Cl1": {"Vzz_1e21_V_per_m2": 4.63, "asymmetry": 0.84, "Vzz_axis": "towards a neighbouring Sn", "isotope": "35Cl", "quadrupole_coupling_size_MHz": 9.15, "highest_NQR_line_MHz": 5.09}, "Cl2": {"Vzz_1e21_V_per_m2": 7.71, "asymmetry": 0.63, "Vzz_axis": "at 14° to its shortest bond (to Sn)", "isotope": "35Cl", "quadrupole_coupling_size_MHz": 15.2, "highest_NQR_line_MHz": 8.09}, "Cl3": {"Vzz_1e21_V_per_m2": 10.9, "asymmetry": 0.83, "Vzz_axis": "towards a neighbouring Sn", "isotope": "35Cl", "quadrupole_coupling_size_MHz": 21.6, "highest_NQR_line_MHz": 12.0}, "Cl4": {"Vzz_1e21_V_per_m2": 9.06, "asymmetry": 0.54, "Vzz_axis": "towards a neighbouring Sn", "isotope": "35Cl", "quadrupole_coupling_size_MHz": 17.9, "highest_NQR_line_MHz": 9.38}}}, "structure": {"cell": {"a": 6.044, "b": 7.24, "c": 9.428, "alpha": 60.4, "beta": 66.94, "gamma": 84.47}, "sites": [["Tl", "1a", 0, 0, 0], ["Ac", "1b", 0, 0, 0.5], ["Sn", "2i", 0.5522, 0.5589, 0.2194], ["Cl", "2i", 0.3222, 0.9319, 0.2144], ["Cl", "2i", 0.3005, 0.826, 0.7133], ["Cl", "2i", 0.2462, 0.3523, 0.5398], ["Cl", "2i", 0.2072, 0.4546, 0.1681]], "relaxed_in": "r²SCAN+rVV10", "starting_structure": "a calculated one from the Alexandria database"}, "ground_state": {"method": "r²SCAN+rVV10", "program": "dft", "energy_above_hull_meV_per_atom": 68, "magnetic_order": "none"}, "notes_on_the_results": {"notes": ["By Löwdin's projections, Cl2's p orbital along the axis of Vzz holds 1.70 electrons, and the two across it 1.85 each on average; Cl3's p orbital along the axis of Vzz holds 1.66 electrons, and the two across it 1.88 each on average; Cl4's p orbital along the axis of Vzz holds 1.68 electrons, and the two across it 1.86 each on average. These counts move charge from anions to cations, so they compare only between sites with like neighbours, and to about 0.03 electron. In our tests such counts followed large changes of a gradient, but not always those of about 10%.", "Where the asymmetry is near 1, Vzz's sign and axis say little.", "The remaining notes are on the crystal's structure and ground state.", "The crystal's relaxation moved far from the starting structure."]}, "run_times": {"this_property": ["r²SCAN+rVV10 single point with electric field gradients (12 atoms, 120 k-points): 11 s on 16 vCPUs (AMD EPYC).", "r²SCAN+rVV10 single point (12 atoms, 120 k-points): 72 s on 16 vCPUs (Intel Xeon).", "Together these used 22 vCPU-minutes."]}}